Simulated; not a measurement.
{"material": "amorphous B₀.₉Al₀.₁O₁.₅ on GaN", "family": "amorphous insulators on GaN and silicon carbide", "design": {"channel": "GaN", "host": "B", "guest": "Al", "share": 0.1, "nitrogen": 0}, "what": "one periodic stack of amorphous B₀.₉Al₀.₁O₁.₅ and GaN(0001), with two interfaces", "formula": "Al5Ga120B49H18N120O90", "method": "Quenched from the melt with the learned potential PET-MAD, and partly relaxed in r²SCAN with the channel's inner planes held. The barriers use this stack's line-up, HSE06 edges for the channel, and dielectric-dependent PBE0 edges for the vibrating glass. The channel is two mirrored halves, whose backs are capped with hydrogen and face each other across a gap.", "check_against_measurements": {"summary": "Barriers for holes were compared with 18 photoemission values from three groups, mostly of simple oxides on GaN. A change of insulator within one group's values was 0.63 eV off, against 1.03 eV for predicting no change, but among the metal oxides alone it was hardly better than predicting no change. Barriers for electrons failed the same check (1.6 eV off, no better than no change), and oxynitrides, the interface's own dipole and the other properties are unchecked.", "properties": {"barrier for holes": {"bar": "missed, with an error in a change of 0.63 eV, where 0.5 was allowed and predicting no change gives 1.03", "least_change_taken_as_resolved": "0.65 eV"}}, "failed": {"barrier for electrons": "an error in a change of 1.63 eV, against a bar of 0.50 and 1.60 for predicting no change"}}, "known_limit": "Against 12 measured cases on GaN and SiC, ten of this method's conduction edges were within about 0.8 eV, as often high as low. MgO's was about 3 eV too low, and that of an oxide of Al and Ti 1.5 eV too high. So a change in the barrier for electrons between insulators was no better than predicting none.", "caveats": ["By our own rule, a cell is partly crystallised if its cations' strongest Bragg peak is over half a perfect crystal's. Glassy ones have 0.15 to 0.4 of it, and some lie between.", "The hybrid's gaps of these glasses can miss those of real films by about 2 eV either way. Silica's is 9.9 eV against a measured 8.9 (Afanas'ev and Stesmans, 2000), and MgO's barriers on GaN are 2.3 eV for holes and 0.1 for electrons, against a measured 1.2 and 2.8 (Supardan and colleagues, 2019)."], "quench_ps": 14.1, "partly_crystallised": false, "strongest_bragg_peak_of_the_cations": 0.148, "barriers_ev": {"electrons": 4.231, "holes": 2.646}, "r2scan_gap_at_one_k_point_ev": 2.153, "largest_force_left_ev_angstrom": 0.181, "structure_from_learned_potential": {"lattice_angstrom": [[9.567, 5.524, 0.0], [-9.567, 5.524, 0.0], [0.0, 0.0, 48.605]], "sites_fractional": [["Ga", 0.9958, 0.4984, 0.5762], ["Ga", 0.1665, 0.832, 0.5742], ["Ga", 0.0024, 0.9983, 0.5752], ["Ga", 0.1675, 0.3291, 0.5769], ["Ga", 0.3277, 0.6661, 0.5786], ["Ga", 0.3374, 0.1682, 0.5773], ["Ga", 0.4985, 0.4988, 0.5775], ["Ga", 0.6614, 0.8379, 0.5776], ["Ga", 0.5007, 0.9969, 0.5771], ["Ga", 0.6679, 0.3332, 0.5763], ["Ga", 0.834, 0.669, 0.5775], ["Ga", 0.8367, 0.1641, 0.5775], ["N", 0.1616, 0.6634, 0.5631], ["N", 0.3353, 0.0004, 0.5644], ["N", 0.1703, 0.1654, 0.5635], ["N", 0.3304, 0.4997, 0.5649], ["N", 0.4926, 0.8289, 0.5631], ["N", 0.5005, 0.3333, 0.5637], ["N", 0.6651, 0.6695, 0.5659], ["N", 0.8353, 0.9979, 0.5642], ["N", 0.669, 0.164, 0.5647], ["N", 0.8322, 0.5024, 0.5638], ["N", 0.0001, 0.8325, 0.562], ["N", 0.0021, 0.3344, 0.5641], ["Ga", 0.1664, 0.6658, 0.5234], ["Ga", 0.3341, 0.0005, 0.5238], ["Ga", 0.1676, 0.1667, 0.5235], ["Ga", 0.3328, 0.5004, 0.5244], ["Ga", 0.4985, 0.8324, 0.5237], ["Ga", 0.5, 0.3335, 0.5238], ["Ga", 0.6665, 0.6673, 0.5246], ["Ga", 0.8334, 0.9996, 0.5238], ["Ga", 0.6671, 0.1661, 0.5242], ["Ga", 0.8335, 0.5009, 0.5237], ["Ga", 0.9997, 0.8329, 0.5228], ["Ga", 0.0005, 0.3336, 0.5239], ["N", 0.0, 0.5, 0.5107], ["N", 0.1667, 0.8333, 0.5107], ["N", 0.0, 0.0, 0.5107], ["N", 0.1667, 0.3333, 0.5107], ["N", 0.3333, 0.6667, 0.5107], ["N", 0.3333, 0.1667, 0.5107], ["N", 0.5, 0.5, 0.5107], ["N", 0.6667, 0.8333, 0.5107], ["N", 0.5, 0.0, 0.5107], ["N", 0.6667, 0.3333, 0.5107], ["N", 0.8333, 0.6667, 0.5107], ["N", 0.8333, 0.1667, 0.5107], ["Ga", 0.0, 0.5, 0.4704], ["Ga", 0.1667, 0.8333, 0.4704], ["Ga", 0.0, 0.0, 0.4704], ["Ga", 0.1667, 0.3333, 0.4704], ["Ga", 0.3333, 0.6667, 0.4704], ["Ga", 0.3333, 0.1667, 0.4704], ["Ga", 0.5, 0.5, 0.4704], ["Ga", 0.6667, 0.8333, 0.4704], ["Ga", 0.5, 0.0, 0.4704], ["Ga", 0.6667, 0.3333, 0.4704], ["Ga", 0.8333, 0.6667, 0.4704], ["Ga", 0.8333, 0.1667, 0.4704], ["N", 0.1667, 0.6667, 0.4572], ["N", 0.3333, 1.0, 0.4572], ["N", 0.1667, 0.1667, 0.4572], ["N", 0.3333, 0.5, 0.4572], ["N", 0.5, 0.8333, 0.4572], ["N", 0.5, 0.3333, 0.4572], ["N", 0.6667, 0.6667, 0.4572], ["N", 0.8333, 1.0, 0.4572], ["N", 0.6667, 0.1667, 0.4572], ["N", 0.8333, 0.5, 0.4572], ["N", 0.0, 0.8333, 0.4572], ["N", 1.0, 0.3333, 0.4572], ["Ga", 0.1667, 0.6667, 0.417], ["Ga", 0.3333, 1.0, 0.417], ["Ga", 0.1667, 0.1667, 0.417], ["Ga", 0.3333, 0.5, 0.417], ["Ga", 0.5, 0.8333, 0.417], ["Ga", 0.5, 0.3333, 0.417], ["Ga", 0.6667, 0.6667, 0.417], ["Ga", 0.8333, 1.0, 0.417], ["Ga", 0.6667, 0.1667, 0.417], ["Ga", 0.8333, 0.5, 0.417], ["Ga", 0.0, 0.8333, 0.417], ["Ga", 1.0, 0.3333, 0.417], ["N", 0.0, 0.5, 0.4038], ["N", 0.1667, 0.8333, 0.4038], ["N", 0.0, 0.0, 0.4038], ["N", 0.1667, 0.3333, 0.4038], ["N", 0.3333, 0.6667, 0.4038], ["N", 0.3333, 0.1667, 0.4038], ["N", 0.5, 0.5, 0.4038], ["N", 0.6667, 0.8333, 0.4038], ["N", 0.5, 0.0, 0.4038], ["N", 0.6667, 0.3333, 0.4038], ["N", 0.8333, 0.6667, 0.4038], ["N", 0.8333, 0.1667, 0.4038], ["Ga", 0.0, 0.5, 0.3635], ["Ga", 0.1667, 0.8333, 0.3635], ["Ga", 0.0, 0.0, 0.3635], ["Ga", 0.1667, 0.3333, 0.3635], ["Ga", 0.3333, 0.6667, 0.3635], ["Ga", 0.3333, 0.1667, 0.3635], ["Ga", 0.5, 0.5, 0.3635], ["Ga", 0.6667, 0.8333, 0.3635], ["Ga", 0.5, 0.0, 0.3635], ["Ga", 0.6667, 0.3333, 0.3635], ["Ga", 0.8333, 0.6667, 0.3635], ["Ga", 0.8333, 0.1667, 0.3635], ["N", 0.1667, 0.6667, 0.3504], ["N", 0.3333, 1.0, 0.3504], ["N", 0.1667, 0.1667, 0.3504], ["N", 0.3333, 0.5, 0.3504], ["N", 0.5, 0.8333, 0.3504], ["N", 0.5, 0.3333, 0.3504], ["N", 0.6667, 0.6667, 0.3504], ["N", 0.8333, 1.0, 0.3504], ["N", 0.6667, 0.1667, 0.3504], ["N", 0.8333, 0.5, 0.3504], ["N", 0.0, 0.8333, 0.3504], ["N", 1.0, 0.3333, 0.3504], ["H", 0.3333, 1.0, 0.3294], ["H", 0.1667, 0.1667, 0.3294], ["H", 0.3333, 0.5, 0.3294], ["H", 0.5, 0.8333, 0.3294], ["H", 0.6667, 0.6667, 0.3294], ["H", 0.6667, 0.1667, 0.3294], ["H", 0.8333, 0.5, 0.3294], ["H", 0.0, 0.8333, 0.3294], ["H", 1.0, 0.3333, 0.3294], ["Ga", 0.9954, 0.5001, 0.9989], ["Ga", 0.1648, 0.8348, 0.9998], ["Ga", 0.0006, 0.9943, 0.0003], ["Ga", 0.1464, 0.3204, 0.9994], ["Ga", 0.3456, 0.6685, 0.0004], ["Ga", 0.3336, 0.1738, 0.0001], ["Ga", 0.4992, 0.4937, 0.9964], ["Ga", 0.6606, 0.838, 0.9998], ["Ga", 0.5018, 0.0058, 0.0069], ["Ga", 0.6736, 0.3365, 0.9997], ["Ga", 0.8281, 0.6678, 0.9994], ["Ga", 0.8376, 0.1589, 0.9976], ["N", 0.1733, 0.6683, 0.0103], ["N", 0.3326, 0.0037, 0.013], ["N", 0.1631, 0.1658, 0.0135], ["N", 0.3259, 0.4908, 0.0101], ["N", 0.4978, 0.838, 0.0155], ["N", 0.5057, 0.3339, 0.0134], ["N", 0.6578, 0.6664, 0.0121], ["N", 0.8366, 0.9958, 0.014], ["N", 0.6728, 0.168, 0.0129], ["N", 0.8338, 0.506, 0.0138], ["N", 0.9983, 0.8279, 0.014], ["N", 0.9925, 0.3354, 0.014], ["Ga", 0.1671, 0.6665, 0.0524], ["Ga", 0.3317, 0.0007, 0.0539], ["Ga", 0.1658, 0.1665, 0.0533], ["Ga", 0.3326, 0.4975, 0.0522], ["Ga", 0.5004, 0.8329, 0.055], ["Ga", 0.5015, 0.3342, 0.053], ["Ga", 0.6654, 0.6661, 0.0524], ["Ga", 0.8341, 0.9998, 0.0534], ["Ga", 0.6702, 0.1693, 0.0536], ["Ga", 0.8336, 0.5014, 0.0533], ["Ga", 0.9988, 0.8322, 0.0535], ["Ga", 0.9989, 0.3337, 0.0534], ["N", 0.0, 0.5, 0.0666], ["N", 0.1667, 0.8333, 0.0666], ["N", 0.0, 0.0, 0.0666], ["N", 0.1667, 0.3333, 0.0666], ["N", 0.3333, 0.6667, 0.0666], ["N", 0.3333, 0.1667, 0.0666], ["N", 0.5, 0.5, 0.0666], ["N", 0.6667, 0.8333, 0.0666], ["N", 0.5, 0.0, 0.0666], ["N", 0.6667, 0.3333, 0.0666], ["N", 0.8333, 0.6667, 0.0666], ["N", 0.8333, 0.1667, 0.0666], ["Ga", 0.0, 0.5, 0.1069], ["Ga", 0.1667, 0.8333, 0.1069], ["Ga", 0.0, 0.0, 0.1069], ["Ga", 0.1667, 0.3333, 0.1069], ["Ga", 0.3333, 0.6667, 0.1069], ["Ga", 0.3333, 0.1667, 0.1069], ["Ga", 0.5, 0.5, 0.1069], ["Ga", 0.6667, 0.8333, 0.1069], ["Ga", 0.5, 0.0, 0.1069], ["Ga", 0.6667, 0.3333, 0.1069], ["Ga", 0.8333, 0.6667, 0.1069], ["Ga", 0.8333, 0.1667, 0.1069], ["N", 0.1667, 0.6667, 0.12], ["N", 0.3333, 1.0, 0.12], ["N", 0.1667, 0.1667, 0.12], ["N", 0.3333, 0.5, 0.12], ["N", 0.5, 0.8333, 0.12], ["N", 0.5, 0.3333, 0.12], ["N", 0.6667, 0.6667, 0.12], ["N", 0.8333, 1.0, 0.12], ["N", 0.6667, 0.1667, 0.12], ["N", 0.8333, 0.5, 0.12], ["N", 0.0, 0.8333, 0.12], ["N", 1.0, 0.3333, 0.12], ["Ga", 0.1667, 0.6667, 0.1603], ["Ga", 0.3333, 1.0, 0.1603], ["Ga", 0.1667, 0.1667, 0.1603], ["Ga", 0.3333, 0.5, 0.1603], ["Ga", 0.5, 0.8333, 0.1603], ["Ga", 0.5, 0.3333, 0.1603], ["Ga", 0.6667, 0.6667, 0.1603], ["Ga", 0.8333, 1.0, 0.1603], ["Ga", 0.6667, 0.1667, 0.1603], ["Ga", 0.8333, 0.5, 0.1603], ["Ga", 0.0, 0.8333, 0.1603], ["Ga", 1.0, 0.3333, 0.1603], ["N", 0.0, 0.5, 0.1735], ["N", 0.1667, 0.8333, 0.1735], ["N", 0.0, 0.0, 0.1735], ["N", 0.1667, 0.3333, 0.1735], ["N", 0.3333, 0.6667, 0.1735], ["N", 0.3333, 0.1667, 0.1735], ["N", 0.5, 0.5, 0.1735], ["N", 0.6667, 0.8333, 0.1735], ["N", 0.5, 0.0, 0.1735], ["N", 0.6667, 0.3333, 0.1735], ["N", 0.8333, 0.6667, 0.1735], ["N", 0.8333, 0.1667, 0.1735], ["Ga", 0.0, 0.5, 0.2137], ["Ga", 0.1667, 0.8333, 0.2137], ["Ga", 0.0, 0.0, 0.2137], ["Ga", 0.1667, 0.3333, 0.2137], ["Ga", 0.3333, 0.6667, 0.2137], ["Ga", 0.3333, 0.1667, 0.2137], ["Ga", 0.5, 0.5, 0.2137], ["Ga", 0.6667, 0.8333, 0.2137], ["Ga", 0.5, 0.0, 0.2137], ["Ga", 0.6667, 0.3333, 0.2137], ["Ga", 0.8333, 0.6667, 0.2137], ["Ga", 0.8333, 0.1667, 0.2137], ["N", 0.1667, 0.6667, 0.2269], ["N", 0.3333, 1.0, 0.2269], ["N", 0.1667, 0.1667, 0.2269], ["N", 0.3333, 0.5, 0.2269], ["N", 0.5, 0.8333, 0.2269], ["N", 0.5, 0.3333, 0.2269], ["N", 0.6667, 0.6667, 0.2269], ["N", 0.8333, 1.0, 0.2269], ["N", 0.6667, 0.1667, 0.2269], ["N", 0.8333, 0.5, 0.2269], ["N", 0.0, 0.8333, 0.2269], ["N", 1.0, 0.3333, 0.2269], ["H", 0.3333, 1.0, 0.2479], ["H", 0.1667, 0.1667, 0.2479], ["H", 0.3333, 0.5, 0.2479], ["H", 0.5, 0.8333, 0.2479], ["H", 0.6667, 0.6667, 0.2479], ["H", 0.6667, 0.1667, 0.2479], ["H", 0.8333, 0.5, 0.2479], ["H", 0.0, 0.8333, 0.2479], ["H", 1.0, 0.3333, 0.2479], ["O", 0.1268, 0.2557, 0.6144], ["B", 0.1296, 0.6682, 0.753], ["B", 0.7662, 0.6585, 0.8454], ["B", 0.9964, 0.7387, 0.8256], ["O", 0.9024, 0.7597, 0.84], ["O", 0.0632, 0.4665, 0.8896], ["O", 0.4117, 0.0467, 0.928], ["O", 0.7615, 0.0758, 0.8344], ["B", 0.1108, 0.4284, 0.9119], ["B", 0.01, 0.8343, 0.6156], ["O", 0.1912, 0.3754, 0.734], ["O", 0.4975, 0.4515, 0.9599], ["O", 0.5132, 0.1178, 0.772], ["O", 0.1249, 0.8109, 0.6136], ["B", 0.6902, 0.3188, 0.6391], ["B", 0.0088, 0.0972, 0.6841], ["O", 0.8447, 0.966, 0.7774], ["O", 0.379, 0.3842, 0.6576], ["O", 0.0007, 0.2273, 0.9687], ["O", 0.3431, 0.9131, 0.6987], ["O", 0.104, 0.8394, 0.6861], ["O", 0.8616, 0.0774, 0.9317], ["O", 0.5548, 0.9129, 0.6552], ["O", 0.9215, 0.6031, 0.6937], ["B", 0.2655, 0.8569, 0.8213], ["O", 0.8713, 0.4292, 0.7799], ["B", 0.9635, 0.4048, 0.8698], ["O", 0.9702, 0.5075, 0.9619], ["O", 0.8129, 0.5277, 0.9315], ["Al", 0.2472, 0.9035, 0.9287], ["O", 0.7228, 0.5198, 0.8448], ["O", 0.5206, 0.7899, 0.8529], ["B", 0.1902, 0.2684, 0.789], ["O", 0.9441, 0.6184, 0.81], ["B", 0.7921, 0.5819, 0.698], ["O", 0.1899, 0.6062, 0.7665], ["B", 0.2159, 0.0942, 0.766], ["O", 0.2903, 0.006, 0.6595], ["O", 0.5629, 0.9962, 0.8064], ["O", 0.4948, 0.7209, 0.9704], ["O", 0.4783, 0.9791, 0.8661], ["B", 0.7158, 0.7857, 0.9112], ["O", 0.755, 0.3444, 0.8239], ["O", 0.4747, 0.2924, 0.9247], ["O", 0.4421, 0.736, 0.9228], ["O", 0.4548, 0.4691, 0.6134], ["B", 0.3725, 0.401, 0.6852], ["B", 0.2464, 0.9213, 0.6817], ["O", 0.5356, 0.187, 0.8903], ["O", 0.3304, 0.1553, 0.6162], ["O", 0.7074, 0.0012, 0.9708], ["B", 0.5748, 0.1019, 0.8781], ["O", 0.7546, 0.676, 0.6874], ["O", 0.2347, 0.7467, 0.9199], ["O", 0.3274, 0.8008, 0.8368], ["O", 0.1052, 0.6524, 0.6629], ["Al", 0.1723, 0.1337, 0.6321], ["B", 0.8027, 0.326, 0.799], ["B", 0.9432, 0.5698, 0.7842], ["O", 0.6185, 0.8328, 0.7579], ["O", 0.0344, 0.3653, 0.644], ["O", 0.6254, 0.7428, 0.6565], ["O", 0.3014, 0.6909, 0.6144], ["B", 0.1742, 0.2811, 0.715], ["B", 0.3179, 0.8315, 0.7214], ["O", 0.6768, 0.8401, 0.9364], ["B", 0.4484, 0.1581, 0.7532], ["B", 0.5252, 0.757, 0.944], ["B", 0.6077, 0.8423, 0.6692], ["B", 0.7609, 0.9145, 0.7549], ["Al", 0.1528, 0.6744, 0.629], ["O", 0.6723, 0.3469, 0.6127], ["O", 0.0083, 0.6579, 0.7626], ["O", 0.6435, 0.9078, 0.6106], ["Al", 0.2501, 0.4939, 0.7606], ["O", 0.0078, 0.9787, 0.9631], ["O", 0.5327, 0.2704, 0.7371], ["O", 0.2467, 0.4072, 0.7901], ["O", 0.7163, 0.1527, 0.8769], ["O", 0.824, 0.3755, 0.6501], ["O", 0.0732, 0.0073, 0.765], ["B", 0.7026, 0.0886, 0.8107], ["O", 0.3308, 0.2045, 0.9639], ["O", 0.8996, 0.4777, 0.8616], ["O", 0.4923, 0.0034, 0.6167], ["O", 0.446, 0.532, 0.6978], ["O", 0.6668, 0.6966, 0.8485], ["O", 0.1339, 0.8315, 0.8269], ["B", 0.7975, 0.4521, 0.8427], ["B", 0.976, 0.2024, 0.9408], ["B", 0.4683, 0.0182, 0.7921], ["O", 0.093, 0.1218, 0.6625], ["O", 0.687, 0.8326, 0.8881], ["O", 0.047, 0.1766, 0.7906], ["B", 0.5639, 0.9345, 0.6275], ["O", 0.937, 0.2817, 0.8573], ["O", 0.4235, 0.6233, 0.7416], ["B", 0.4957, 0.7747, 0.7442], ["O", 0.5788, 0.2301, 0.6543], ["B", 0.5882, 0.4048, 0.7292], ["O", 0.9988, 0.5172, 0.6154], ["O", 0.758, 0.6946, 0.9149], ["B", 0.8052, 0.1686, 0.856], ["O", 0.1848, 0.7438, 0.7293], ["O", 0.8776, 0.7304, 0.6137], ["O", 0.1657, 0.8799, 0.9633], ["O", 0.2299, 0.5277, 0.9244], ["O", 0.6209, 0.5323, 0.6505], ["O", 0.3055, 0.0779, 0.7491], ["O", 0.531, 0.4843, 0.7394], ["O", 0.0443, 0.9751, 0.6133], ["O", 0.2871, 0.2887, 0.7006], ["B", 0.0437, 0.6988, 0.6813], ["B", 0.6274, 0.7752, 0.8629], ["B", 0.7558, 0.9828, 0.9467], ["O", 0.8823, 0.1886, 0.614], ["B", 0.2948, 0.67, 0.922], ["O", 0.0489, 0.2931, 0.9206], ["B", 0.4699, 0.1733, 0.9152], ["O", 0.8225, 0.9454, 0.7297], ["O", 0.7239, 0.3399, 0.9638], ["O", 0.8706, 0.9931, 0.6822], ["B", 0.9462, 0.418, 0.6377], ["B", 0.6679, 0.6521, 0.6655], ["O", 0.6383, 0.8689, 0.6969], ["O", 0.1099, 0.9381, 0.9223], ["B", 0.4699, 0.5445, 0.7257], ["O", 0.8044, 0.6906, 0.9629], ["Al", 0.4316, 0.1025, 0.6383], ["B", 0.791, 0.6348, 0.9376], ["B", 0.4495, 0.861, 0.8518], ["B", 0.0848, 0.9357, 0.9495], ["B", 0.4347, 0.3166, 0.95], ["B", 0.9886, 0.0499, 0.7777], ["O", 0.2736, 0.2116, 0.7823], ["O", 0.6997, 0.4636, 0.7121], ["O", 0.33, 0.9436, 0.7991], ["O", 0.7748, 0.1953, 0.7924], ["B", 0.0107, 0.264, 0.6252], ["O", 0.4325, 0.8452, 0.736], ["B", 0.488, 0.4662, 0.6395], ["B", 0.8359, 0.4567, 0.9527], ["B", 0.778, 0.9359, 0.7034], ["O", 0.0455, 0.1756, 0.7078]]}, "structure_after_r2scan": {"lattice_angstrom": [[9.567, 5.524, 0.0], [-9.567, 5.524, 0.0], [0.0, 0.0, 48.605]], "sites_fractional": [["Ga", 0.9976, 0.4982, 0.5763], ["Ga", 0.1684, 0.8325, 0.5743], ["Ga", 0.0059, 0.0001, 0.5762], ["Ga", 0.169, 0.3283, 0.5774], ["Ga", 0.3294, 0.6654, 0.5783], ["Ga", 0.339, 0.1701, 0.5763], ["Ga", 0.4991, 0.4989, 0.5775], ["Ga", 0.6625, 0.8398, 0.5778], ["Ga", 0.5018, 0.9974, 0.5776], ["Ga", 0.6685, 0.3322, 0.5768], ["Ga", 0.8355, 0.6706, 0.5778], ["Ga", 0.8381, 0.1639, 0.5783], ["N", 0.1627, 0.6637, 0.5632], ["N", 0.3367, 0.0007, 0.5643], ["N", 0.1708, 0.1654, 0.5632], ["N", 0.3312, 0.499, 0.5647], ["N", 0.4936, 0.8296, 0.5631], ["N", 0.5039, 0.3355, 0.5634], ["N", 0.6666, 0.6708, 0.5662], ["N", 0.8377, 0.9982, 0.5646], ["N", 0.6704, 0.1637, 0.5649], ["N", 0.8328, 0.5022, 0.5645], ["N", 0.002, 0.8336, 0.5623], ["N", 0.0034, 0.3344, 0.5643], ["Ga", 0.1665, 0.6658, 0.5235], ["Ga", 0.3344, 0.0004, 0.5238], ["Ga", 0.1672, 0.1667, 0.5234], ["Ga", 0.3326, 0.5001, 0.5244], ["Ga", 0.4986, 0.8326, 0.5237], ["Ga", 0.5006, 0.3339, 0.5237], ["Ga", 0.6667, 0.6676, 0.5248], ["Ga", 0.8339, 0.9998, 0.5242], ["Ga", 0.6673, 0.1659, 0.5244], ["Ga", 0.8334, 0.5008, 0.524], ["Ga", 0.9999, 0.8333, 0.523], ["Ga", 0.0008, 0.3336, 0.5241], ["N", 0.0, 0.5, 0.5107], ["N", 0.1667, 0.8333, 0.5107], ["N", 0.0, 0.0, 0.5107], ["N", 0.1667, 0.3333, 0.5107], ["N", 0.3333, 0.6667, 0.5107], ["N", 0.3333, 0.1667, 0.5107], ["N", 0.5, 0.5, 0.5107], ["N", 0.6667, 0.8333, 0.5107], ["N", 0.5, 0.0, 0.5107], ["N", 0.6667, 0.3333, 0.5107], ["N", 0.8333, 0.6667, 0.5107], ["N", 0.8333, 0.1667, 0.5107], ["Ga", 0.0, 0.5, 0.4704], ["Ga", 0.1667, 0.8333, 0.4704], ["Ga", 0.0, 0.0, 0.4704], ["Ga", 0.1667, 0.3333, 0.4704], ["Ga", 0.3333, 0.6667, 0.4704], ["Ga", 0.3333, 0.1667, 0.4704], ["Ga", 0.5, 0.5, 0.4704], ["Ga", 0.6667, 0.8333, 0.4704], ["Ga", 0.5, 0.0, 0.4704], ["Ga", 0.6667, 0.3333, 0.4704], ["Ga", 0.8333, 0.6667, 0.4704], ["Ga", 0.8333, 0.1667, 0.4704], ["N", 0.1667, 0.6667, 0.4572], ["N", 0.3333, 1.0, 0.4572], ["N", 0.1667, 0.1667, 0.4572], ["N", 0.3333, 0.5, 0.4572], ["N", 0.5, 0.8333, 0.4572], ["N", 0.5, 0.3333, 0.4572], ["N", 0.6667, 0.6667, 0.4572], ["N", 0.8333, 1.0, 0.4572], ["N", 0.6667, 0.1667, 0.4572], ["N", 0.8333, 0.5, 0.4572], ["N", 0.0, 0.8333, 0.4572], ["N", 1.0, 0.3333, 0.4572], ["Ga", 0.1667, 0.6667, 0.417], ["Ga", 0.3333, 1.0, 0.417], ["Ga", 0.1667, 0.1667, 0.417], ["Ga", 0.3333, 0.5, 0.417], ["Ga", 0.5, 0.8333, 0.417], ["Ga", 0.5, 0.3333, 0.417], ["Ga", 0.6667, 0.6667, 0.417], ["Ga", 0.8333, 1.0, 0.417], ["Ga", 0.6667, 0.1667, 0.417], ["Ga", 0.8333, 0.5, 0.417], ["Ga", 0.0, 0.8333, 0.417], ["Ga", 1.0, 0.3333, 0.417], ["N", 0.0, 0.5, 0.4038], ["N", 0.1667, 0.8333, 0.4038], ["N", 0.0, 0.0, 0.4038], ["N", 0.1667, 0.3333, 0.4038], ["N", 0.3333, 0.6667, 0.4038], ["N", 0.3333, 0.1667, 0.4038], ["N", 0.5, 0.5, 0.4038], ["N", 0.6667, 0.8333, 0.4038], ["N", 0.5, 0.0, 0.4038], ["N", 0.6667, 0.3333, 0.4038], ["N", 0.8333, 0.6667, 0.4038], ["N", 0.8333, 0.1667, 0.4038], ["Ga", 0.0, 0.5, 0.3635], ["Ga", 0.1667, 0.8333, 0.3635], ["Ga", 0.0, 0.0, 0.3635], ["Ga", 0.1667, 0.3333, 0.3635], ["Ga", 0.3333, 0.6667, 0.3635], ["Ga", 0.3333, 0.1667, 0.3635], ["Ga", 0.5, 0.5, 0.3635], ["Ga", 0.6667, 0.8333, 0.3635], ["Ga", 0.5, 0.0, 0.3635], ["Ga", 0.6667, 0.3333, 0.3635], ["Ga", 0.8333, 0.6667, 0.3635], ["Ga", 0.8333, 0.1667, 0.3635], ["N", 0.1667, 0.6667, 0.3504], ["N", 0.3333, 1.0, 0.3504], ["N", 0.1667, 0.1667, 0.3504], ["N", 0.3333, 0.5, 0.3504], ["N", 0.5, 0.8333, 0.3504], ["N", 0.5, 0.3333, 0.3504], ["N", 0.6667, 0.6667, 0.3504], ["N", 0.8333, 1.0, 0.3504], ["N", 0.6667, 0.1667, 0.3504], ["N", 0.8333, 0.5, 0.3504], ["N", 0.0, 0.8333, 0.3504], ["N", 1.0, 0.3333, 0.3504], ["H", 0.3333, 1.0, 0.3294], ["H", 0.1667, 0.1667, 0.3294], ["H", 0.3333, 0.5, 0.3294], ["H", 0.5, 0.8333, 0.3294], ["H", 0.6667, 0.6667, 0.3294], ["H", 0.6667, 0.1667, 0.3294], ["H", 0.8333, 0.5, 0.3294], ["H", 0.0, 0.8333, 0.3294], ["H", 1.0, 0.3333, 0.3294], ["Ga", 0.9946, 0.5, 0.999], ["Ga", 0.1649, 0.8354, 1.0], ["Ga", 0.0006, 0.9947, 0.0001], ["Ga", 0.1458, 0.3206, 0.9998], ["Ga", 0.3441, 0.6675, 0.0005], ["Ga", 0.3339, 0.1737, 0.0002], ["Ga", 0.4979, 0.4933, 0.9965], ["Ga", 0.6594, 0.8377, 0.0002], ["Ga", 0.5025, 0.005, 0.0066], ["Ga", 0.6734, 0.3362, 0.0], ["Ga", 0.8278, 0.6683, 0.9994], ["Ga", 0.8372, 0.1587, 0.9979], ["N", 0.1722, 0.6683, 0.0103], ["N", 0.3335, 0.0039, 0.0131], ["N", 0.1631, 0.1658, 0.0134], ["N", 0.3255, 0.4903, 0.0104], ["N", 0.497, 0.8371, 0.0157], ["N", 0.5056, 0.3342, 0.0135], ["N", 0.6575, 0.6664, 0.012], ["N", 0.8366, 0.9958, 0.014], ["N", 0.6731, 0.1679, 0.0131], ["N", 0.8335, 0.5065, 0.0139], ["N", 0.9982, 0.8284, 0.0139], ["N", 0.9927, 0.3359, 0.0143], ["Ga", 0.167, 0.6664, 0.0523], ["Ga", 0.332, 0.0008, 0.0538], ["Ga", 0.1656, 0.1665, 0.0533], ["Ga", 0.3324, 0.4972, 0.0522], ["Ga", 0.5002, 0.833, 0.0551], ["Ga", 0.5015, 0.3342, 0.053], ["Ga", 0.6653, 0.666, 0.0524], ["Ga", 0.8344, 0.9999, 0.0534], ["Ga", 0.6701, 0.1692, 0.0536], ["Ga", 0.8335, 0.5016, 0.0533], ["Ga", 0.9986, 0.8323, 0.0534], ["Ga", 0.999, 0.3339, 0.0535], ["N", 0.0, 0.5, 0.0666], ["N", 0.1667, 0.8333, 0.0666], ["N", 0.0, 0.0, 0.0666], ["N", 0.1667, 0.3333, 0.0666], ["N", 0.3333, 0.6667, 0.0666], ["N", 0.3333, 0.1667, 0.0666], ["N", 0.5, 0.5, 0.0666], ["N", 0.6667, 0.8333, 0.0666], ["N", 0.5, 0.0, 0.0666], ["N", 0.6667, 0.3333, 0.0666], ["N", 0.8333, 0.6667, 0.0666], ["N", 0.8333, 0.1667, 0.0666], ["Ga", 0.0, 0.5, 0.1069], ["Ga", 0.1667, 0.8333, 0.1069], ["Ga", 0.0, 0.0, 0.1069], ["Ga", 0.1667, 0.3333, 0.1069], ["Ga", 0.3333, 0.6667, 0.1069], ["Ga", 0.3333, 0.1667, 0.1069], ["Ga", 0.5, 0.5, 0.1069], ["Ga", 0.6667, 0.8333, 0.1069], ["Ga", 0.5, 0.0, 0.1069], ["Ga", 0.6667, 0.3333, 0.1069], ["Ga", 0.8333, 0.6667, 0.1069], ["Ga", 0.8333, 0.1667, 0.1069], ["N", 0.1667, 0.6667, 0.12], ["N", 0.3333, 1.0, 0.12], ["N", 0.1667, 0.1667, 0.12], ["N", 0.3333, 0.5, 0.12], ["N", 0.5, 0.8333, 0.12], ["N", 0.5, 0.3333, 0.12], ["N", 0.6667, 0.6667, 0.12], ["N", 0.8333, 1.0, 0.12], ["N", 0.6667, 0.1667, 0.12], ["N", 0.8333, 0.5, 0.12], ["N", 0.0, 0.8333, 0.12], ["N", 1.0, 0.3333, 0.12], ["Ga", 0.1667, 0.6667, 0.1603], ["Ga", 0.3333, 1.0, 0.1603], ["Ga", 0.1667, 0.1667, 0.1603], ["Ga", 0.3333, 0.5, 0.1603], ["Ga", 0.5, 0.8333, 0.1603], ["Ga", 0.5, 0.3333, 0.1603], ["Ga", 0.6667, 0.6667, 0.1603], ["Ga", 0.8333, 1.0, 0.1603], ["Ga", 0.6667, 0.1667, 0.1603], ["Ga", 0.8333, 0.5, 0.1603], ["Ga", 0.0, 0.8333, 0.1603], ["Ga", 1.0, 0.3333, 0.1603], ["N", 0.0, 0.5, 0.1735], ["N", 0.1667, 0.8333, 0.1735], ["N", 0.0, 0.0, 0.1735], ["N", 0.1667, 0.3333, 0.1735], ["N", 0.3333, 0.6667, 0.1735], ["N", 0.3333, 0.1667, 0.1735], ["N", 0.5, 0.5, 0.1735], ["N", 0.6667, 0.8333, 0.1735], ["N", 0.5, 0.0, 0.1735], ["N", 0.6667, 0.3333, 0.1735], ["N", 0.8333, 0.6667, 0.1735], ["N", 0.8333, 0.1667, 0.1735], ["Ga", 0.0, 0.5, 0.2137], ["Ga", 0.1667, 0.8333, 0.2137], ["Ga", 0.0, 0.0, 0.2137], ["Ga", 0.1667, 0.3333, 0.2137], ["Ga", 0.3333, 0.6667, 0.2137], ["Ga", 0.3333, 0.1667, 0.2137], ["Ga", 0.5, 0.5, 0.2137], ["Ga", 0.6667, 0.8333, 0.2137], ["Ga", 0.5, 0.0, 0.2137], ["Ga", 0.6667, 0.3333, 0.2137], ["Ga", 0.8333, 0.6667, 0.2137], ["Ga", 0.8333, 0.1667, 0.2137], ["N", 0.1667, 0.6667, 0.2269], ["N", 0.3333, 1.0, 0.2269], ["N", 0.1667, 0.1667, 0.2269], ["N", 0.3333, 0.5, 0.2269], ["N", 0.5, 0.8333, 0.2269], ["N", 0.5, 0.3333, 0.2269], ["N", 0.6667, 0.6667, 0.2269], ["N", 0.8333, 1.0, 0.2269], ["N", 0.6667, 0.1667, 0.2269], ["N", 0.8333, 0.5, 0.2269], ["N", 0.0, 0.8333, 0.2269], ["N", 1.0, 0.3333, 0.2269], ["H", 0.3333, 1.0, 0.2479], ["H", 0.1667, 0.1667, 0.2479], ["H", 0.3333, 0.5, 0.2479], ["H", 0.5, 0.8333, 0.2479], ["H", 0.6667, 0.6667, 0.2479], ["H", 0.6667, 0.1667, 0.2479], ["H", 0.8333, 0.5, 0.2479], ["H", 0.0, 0.8333, 0.2479], ["H", 1.0, 0.3333, 0.2479], ["O", 0.1334, 0.2563, 0.6143], ["B", 0.149, 0.7226, 0.7523], ["B", 0.7992, 0.6935, 0.8467], ["B", 0.035, 0.7836, 0.829], ["O", 0.9356, 0.7981, 0.8428], ["O", 0.0886, 0.4734, 0.8895], ["O", 0.4132, 0.0429, 0.9276], ["O", 0.789, 0.11, 0.8301], ["B", 0.1113, 0.4259, 0.9135], ["B", 0.0154, 0.8344, 0.6161], ["O", 0.1707, 0.411, 0.7275], ["O", 0.4949, 0.4493, 0.96], ["O", 0.5286, 0.1547, 0.7696], ["O", 0.1298, 0.8096, 0.6138], ["B", 0.6894, 0.3089, 0.6401], ["B", 0.9925, 0.1133, 0.6812], ["O", 0.8454, 0.9903, 0.7735], ["O", 0.3754, 0.3722, 0.6569], ["O", 0.9923, 0.2233, 0.9689], ["O", 0.3379, 0.9458, 0.6935], ["O", 0.097, 0.8527, 0.6796], ["O", 0.8519, 0.0709, 0.9323], ["O", 0.544, 0.8989, 0.6546], ["O", 0.9344, 0.6179, 0.6933], ["B", 0.2993, 0.9071, 0.8228], ["O", 0.9138, 0.4819, 0.7814], ["B", 0.9947, 0.4269, 0.8684], ["O", 0.9654, 0.5036, 0.9622], ["O", 0.8097, 0.5257, 0.9316], ["Al", 0.2477, 0.902, 0.9289], ["O", 0.76, 0.5561, 0.847], ["O", 0.5505, 0.8219, 0.8506], ["B", 0.191, 0.2984, 0.7816], ["O", 0.9911, 0.6623, 0.814], ["B", 0.8036, 0.5951, 0.6968], ["O", 0.2139, 0.6565, 0.762], ["B", 0.2184, 0.1175, 0.7616], ["O", 0.2783, 0.0472, 0.657], ["O", 0.5888, 0.038, 0.8034], ["O", 0.4871, 0.7161, 0.9705], ["O", 0.5194, 0.0112, 0.8679], ["B", 0.7152, 0.7865, 0.9116], ["O", 0.7898, 0.3851, 0.8241], ["O", 0.4837, 0.2906, 0.9256], ["O", 0.4368, 0.7216, 0.9225], ["O", 0.4541, 0.4699, 0.6133], ["B", 0.3623, 0.4014, 0.6838], ["B", 0.2363, 0.9485, 0.6777], ["O", 0.5942, 0.202, 0.8986], ["O", 0.3395, 0.1682, 0.6144], ["O", 0.6981, 0.9944, 0.9714], ["B", 0.6232, 0.1267, 0.8806], ["O", 0.7626, 0.6811, 0.6839], ["O", 0.2347, 0.7428, 0.9224], ["O", 0.3631, 0.8484, 0.8367], ["O", 0.1206, 0.6644, 0.6633], ["Al", 0.1837, 0.1308, 0.6348], ["B", 0.8371, 0.3719, 0.7988], ["B", 0.9829, 0.6211, 0.7874], ["O", 0.6165, 0.8636, 0.7535], ["O", 0.0396, 0.3662, 0.644], ["O", 0.6257, 0.7363, 0.6531], ["O", 0.306, 0.6889, 0.6143], ["B", 0.1512, 0.3072, 0.7107], ["B", 0.3203, 0.8692, 0.7171], ["O", 0.6709, 0.8326, 0.9372], ["B", 0.4529, 0.1841, 0.7513], ["B", 0.5192, 0.7473, 0.944], ["B", 0.6019, 0.8286, 0.6671], ["B", 0.7597, 0.9309, 0.7514], ["Al", 0.1585, 0.6735, 0.6289], ["O", 0.6559, 0.3191, 0.6134], ["O", 0.0394, 0.7168, 0.7664], ["O", 0.6417, 0.9188, 0.6097], ["Al", 0.2492, 0.5284, 0.7538], ["O", 0.0096, 0.9804, 0.9629], ["O", 0.5231, 0.2995, 0.7353], ["O", 0.2462, 0.437, 0.7825], ["O", 0.7627, 0.1815, 0.875], ["O", 0.8261, 0.3728, 0.6494], ["O", 0.0755, 0.0303, 0.7608], ["B", 0.729, 0.1292, 0.8072], ["O", 0.3328, 0.2018, 0.9639], ["O", 0.9312, 0.5038, 0.8631], ["O", 0.483, 0.0014, 0.6177], ["O", 0.4439, 0.5356, 0.6942], ["O", 0.6973, 0.7281, 0.8481], ["O", 0.1701, 0.8828, 0.8306], ["B", 0.8332, 0.4872, 0.8439], ["B", 0.9651, 0.1978, 0.9412], ["B", 0.4914, 0.0609, 0.7907], ["O", 0.0803, 0.1336, 0.6606], ["O", 0.6896, 0.8401, 0.8893], ["O", 0.0483, 0.2048, 0.784], ["B", 0.5561, 0.9326, 0.6274], ["O", 0.9723, 0.3145, 0.8524], ["O", 0.4273, 0.6509, 0.7351], ["B", 0.4983, 0.8025, 0.7381], ["O", 0.5817, 0.2255, 0.6568], ["B", 0.5971, 0.4348, 0.728], ["O", 0.0026, 0.5172, 0.6157], ["O", 0.7594, 0.6963, 0.9149], ["B", 0.8412, 0.2001, 0.852], ["O", 0.1908, 0.7995, 0.7283], ["O", 0.8828, 0.73, 0.6141], ["O", 0.1675, 0.8819, 0.9635], ["O", 0.2198, 0.5199, 0.9294], ["O", 0.6178, 0.5217, 0.6501], ["O", 0.3111, 0.092, 0.7478], ["O", 0.5491, 0.5252, 0.7361], ["O", 0.0523, 0.9755, 0.614], ["O", 0.2647, 0.2998, 0.6998], ["B", 0.0507, 0.7108, 0.6791], ["B", 0.6483, 0.7986, 0.8623], ["B", 0.7464, 0.9758, 0.9473], ["O", 0.8885, 0.189, 0.6145], ["B", 0.2902, 0.6616, 0.9242], ["O", 0.0337, 0.2885, 0.9207], ["B", 0.4913, 0.1749, 0.9177], ["O", 0.8223, 0.9447, 0.7265], ["O", 0.7191, 0.338, 0.964], ["O", 0.8576, 0.0008, 0.6794], ["B", 0.949, 0.4144, 0.6372], ["B", 0.6707, 0.6482, 0.6628], ["O", 0.6316, 0.8487, 0.695], ["O", 0.1102, 0.9359, 0.9222], ["B", 0.4775, 0.5704, 0.7214], ["O", 0.8062, 0.6908, 0.9629], ["Al", 0.4373, 0.1192, 0.6371], ["B", 0.7913, 0.6349, 0.9375], ["B", 0.4842, 0.8975, 0.8516], ["B", 0.0858, 0.9361, 0.9494], ["B", 0.4369, 0.3144, 0.9501], ["B", 0.9901, 0.0744, 0.7727], ["O", 0.2757, 0.2427, 0.7753], ["O", 0.7159, 0.4843, 0.713], ["O", 0.3569, 0.9935, 0.8004], ["O", 0.7994, 0.2415, 0.7901], ["B", 0.0185, 0.2626, 0.6255], ["O", 0.4357, 0.8722, 0.7286], ["B", 0.485, 0.4582, 0.6391], ["B", 0.8318, 0.4536, 0.9527], ["B", 0.7718, 0.9323, 0.7007], ["O", 0.0217, 0.2018, 0.7033]]}, "definitions": "The barrier for holes is the channel's valence edge less the insulator's, and that for electrons is the insulator's conduction edge less the channel's. By our own rule, the glass's valence edge passes over one filled level for every 20 anions, which in oxides usually puts it 0.2 to 0.7 eV under the highest, and with nitrogen can put it further. Its conduction edge passes over up to as many empty levels that are spread over fewer than ten atoms.", "run_times": ["r²SCAN and HSE06 on the channel's crystal (4 atoms): 11 s on 16 vCPUs (Intel Xeon).", "melt, quench and vibrations of the glass with PET-MAD, 6 runs (130 atoms): 1,109 to 1,446 s each on 4 vCPUs (Intel Xeon).", "r²SCAN relaxation of the glass in the DFT code, 6 runs (130 atoms): 233 to 2,054 s each on 16 vCPUs (AMD EPYC, Intel Xeon).", "levels of the glass in the DFT code, once with HSE06 and twice with dielectric-dependent PBE0, 6 runs (130 atoms): 219 to 491 s each on 16 vCPUs (AMD EPYC, Intel Xeon).", "melt and quench of the insulator on the channel with PET-MAD, 10 runs (312 atoms): 890 to 2,368 s each on 16 vCPUs (AMD EPYC, Intel Xeon).", "r²SCAN relaxation of the stack in the DFT code, 10 runs (402 atoms): 534 to 1,299 s each on 16 vCPUs (AMD EPYC, Intel Xeon)."]}